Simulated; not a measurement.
{"formula": "CaMg4Ge2", "space_group": "P4_2/mnm", "property": "optical response and colour of a metal", "method": {"name": "r²SCAN", "program": "dft", "known_error": "In our tests on 21 metals, its reflectance near 633 nm missed the measured one by 4 percentage points in the median, but by 19 to 28 in copper, TiN and AuAl₂, and in an earlier test by 38 in VN."}, "notes": ["The spectrum is that of independent particles, without local fields or spin–orbit coupling. The free electrons' damping isn't calculated, but taken as 0.1 eV. The transitions between bands are smeared by 0.1 eV, and their lifetimes, which would smooth peaks and dips, are left out.", "A reflectance is a flat surface's at normal incidence, and the colour is that of its mirror reflection in daylight. They and ε are means over polarisations. The film is free-standing and has that mean ε, and the sunlight is AM1.5G. The sphere is far smaller than the wavelength, and a value for a range is a mean over photon energy. The dip is the lowest clear local minimum from 390 to 750 nm, and its place is only rough.", "The lowest plasmon is taken as the first energy at which ε₁ rises through zero with an ε₂ under 2, or under 5 if that zero is sharp. The strongest peak of energy loss can lie far higher. Over 8 eV ε₁ often grazes zero, so the plasmon can be many eV wide, and another zero could have counted. Its energy hasn't been tested against measurement."], "structure": {"cell": {"a": 8.489, "c": 4.282}, "sites": [["Ca", "2a", 0, 0, 0], ["Mg", "8i", 0.1632, 0.5908, 0], ["Ge", "4f", 0.2932, 0.2932, 0]], "relaxed_in": "r²SCAN", "starting_structure": "a calculated one from the Alexandria database"}, "values": {"unscreened_plasma_energy_of_free_electrons_eV": 2.96, "least_unscreened_plasma_energy_over_polarisations_eV": 2.61, "polarisation_of_plasmon_and_onset": "across c", "lowest_plasmon_eV": 12.88, "interband_onset_eV": null, "reflectance_percent": {"450 nm": 57, "550 nm": 61, "633 nm": 56, "650 nm": 55}, "permittivity_at_633_nm": {"ε1": 7.9, "ε2": 27}, "dip_in_reflectance": {"wavelength_nm": 410, "reflectance_percent": 56}, "interband_ε2": {"0.5 eV": 37, "0.75 eV": 21, "1 eV": 19, "1.25 eV": 23, "1.5 eV": 22, "2 eV": 27, "3 eV": 16, "5 eV": 5.0}, "colour_CIELAB": {"L*": 82, "a*": -4, "b*": 2, "C*": 4}, "sunlight_absorbed_by_an_opaque_piece_percent": 45, "daylight_through_a_10_nm_film_percent": 16, "width_of_hyperbolic_range_eV": 0.0, "absorption_of_a_small_sphere_in_water_um2_per_um3": {"400 to 700 nm": 12, "700 to 1350 nm": 4.0}, "mean_interband_ε2_from_800_to_2500_nm": 23}, "ground_state": {"method": "r²SCAN", "program": "dft", "energy_above_hull_meV_per_atom": 70, "magnetic_order": "none"}, "notes_on_the_results": {"notes": ["The free electrons' plasma energy is 2.96 eV (3.1 across c and 2.6 along c). The plasmon is given for light polarised across c, where the crystal conducts best. That polarisation's ε₁ first rises through zero at 0.75 eV, but with an ε₂ of 28 that is too damped to count as a plasmon. The lowest zero that is sharp, or has little loss, is the plasmon at 12.88 eV.", "Up to 8 eV, the mean ε₂ of the transitions between bands has a local peak of 29 at 2.1 eV. For light polarised across c, the ε₂ of the transitions between bands is already over 1 at 0.3 eV, the lowest energy that is looked at, so no onset is given. A clear window, in which it stays under 1 just above the plasmon, is looked for only where the plasmon lies under 5 eV.", "At 633 nm, depending on the polarisation, it reflects 58% across c and 52% along c, a contrast of 6 points.", "The absorption of a small sphere of it in water has no strong, clear peak between 0.5 and 5 eV, but rises to 97 μm² per μm³ by 5 eV. The sphere's plasmon needs ε₁ near −3.5 and a small ε₂.", "From 2.07 eV to 2.65 eV, ε₁ is negative for one polarisation and positive for another. But to count as hyperbolic it has to be larger in size than ε₂ in both, and no such range is 0.05 eV wide. Within that stretch it comes nearest at 2.25 eV, where ε is −5.8 + 25i across c and 7.4 + 31i along c."]}, "run_times": {"this_property": ["r²SCAN single point with independent-particle optics (14 atoms, 192 k-points, 96-point k-mesh for the optics, 177 bands, k·p interpolation between the k-points): 2.0 min on 4 vCPUs (AMD EPYC)."]}}